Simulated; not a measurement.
{"formula": "K3Al4(PO4)2F9", "space_group": "P2_1/m", "property": "band gap", "method": {"name": "HSE06, without phonons or spin–orbit coupling, but for the values that name the coupling", "program": "dft"}, "values": {"band_gap_eV": 7.55, "gap_type": "direct", "valence_top_at": "Γ", "conduction_bottom_at": "Γ", "least_direct_gap_eV": 7.55, "band_gap_with_spin_orbit_eV": 7.55}, "structure": {"cell": {"a": 6.725, "b": 13.881, "c": 7.274, "beta": 105.89}, "sites": [["K", "2e", 0.0786, 0.25, 0.0429], ["K", "4f", 0.1866, 0.5102, 0.2912], ["Al", "2e", 0.0265, 0.25, 0.5523], ["Al", "2e", 0.5167, 0.25, 0.5395], ["Al", "4f", 0.3276, 0.6224, 0.8182], ["P", "4f", 0.3463, 0.1017, 0.7858], ["O", "4f", 0.1362, 0.154, 0.7245], ["O", "4f", 0.3146, 0.5018, 0.7095], ["O", "4f", 0.4215, 0.1038, 0.0043], ["O", "4f", 0.4978, 0.6505, 0.3024], ["F", "2e", 0.2355, 0.25, 0.4367], ["F", "2e", 0.6764, 0.25, 0.1088], ["F", "2e", 0.7956, 0.25, 0.6327], ["F", "4f", 0.0908, 0.6567, 0.6222], ["F", "4f", 0.1553, 0.592, 0.9551], ["F", "4f", 0.4722, 0.6614, 0.6461]], "relaxed_in": "r²SCAN", "starting_structure": "a measured one from the Crystallography Open Database"}, "ground_state": {"method": "r²SCAN", "program": "dft", "energy_above_hull_meV_per_atom": 0, "band_gap_eV": 6.42, "magnetic_order": "none"}, "notes_on_the_results": {"notes": ["Spin–orbit coupling doesn't change the gap in r²SCAN on this structure, and so is taken not to change HSE06's."], "on_the_method": {"known_error": "In our tests on 19 crystals other than halides to which it gave over 6 eV, HSE06 missed the measured gap, mostly an edge of absorption, by 0.65 eV on average, and was usually too narrow."}}, "run_times": {"this_property": ["HSE06 single point with band energies (52 atoms, 12 k-points, bands at 6 k-points): 35 s on 32 vCPUs (AMD EPYC).", "r²SCAN+SOC single point with band energies (52 atoms, 20 k-points, with a search for the band edges over many further k-points): 41 s on 16 vCPUs (AMD EPYC).", "Together these used 30 vCPU-minutes.", "Of these, the runs added for a study of the band edges with spin–orbit coupling (methods run: r²SCAN+SOC) used 11 vCPU-minutes.", "A calculation may also rest on runs that weren't added for it."]}}